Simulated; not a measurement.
{"formula": "Pb2MnReO6", "space_group": "C2/m", "property": "band gap", "method": {"name": "HSE06, without phonons or spin–orbit coupling", "program": "dft", "known_error": "In our tests on 44 magnetic insulators of 3d metals, HSE06 missed the measured gap, mostly an edge of absorption, by 0.7 eV on average, and was usually too wide."}, "notes": ["Whether the gap is direct is left open, since the calculated cell is nearly 3 copies of a smaller one, whose bands it folds together.", "Spin–orbit coupling, which is left out, may narrow or close this gap.", "In our tests on 186 insulators with lead, it took 0.3 eV off the gap in the median, and up to 1.4.", "HSE06 with spin–orbit coupling isn't set up here for magnets.", "An atomic sphere holds only a third to three quarters of a 4d or 5d ion's spin.", "The remaining notes are on the crystal's structure and ground state.", "The crystal's structure is within 0.1 Å of space group I4/m.", "The magnetic orders were compared without spin–orbit coupling, which is strong on Re, and can change which is lowest.", "r²SCAN+U can choose the wrong magnetic order, or give one to a crystal that really has none."], "caution": "Some of these results are doubtful; see the notes after them.", "structure": {"cell": {"a": 17.798, "b": 8.232, "c": 5.629, "beta": 108.42}, "sites": [["Pb", "4g", 0, 0.2493, 0], ["Pb", "8j", 0.1666, 0.2498, 0.6735], ["Mn", "2c", 0, 0, 0.5], ["Mn", "4i", 0.3333, 0, 0.8302], ["Re", "2d", 0, 0.5, 0.5], ["Re", "4i", 0.1667, 0, 0.1665], ["O", "4h", 0, 0.2652, 0.5], ["O", "4i", 0.0713, 0, 0.8874], ["O", "4i", 0.1058, 0, 0.3896], ["O", "4i", 0.2276, 0, 0.9394], ["O", "4i", 0.2618, 0, 0.4423], ["O", "4i", 0.4046, 0, 0.2217], ["O", "4i", 0.4392, 0, 0.7248], ["O", "8j", 0.1668, 0.2349, 0.1595]], "relaxed_in": "r²SCAN+U (U = 1.7 eV on Mn)", "starting_structure": "a calculated one from the Materials Project"}, "values": {"band_gap_eV": 0.13, "gap_type": null, "least_direct_gap_eV": null, "band_gap_with_spin_orbit_eV": null, "sizes_of_the_largest_moments_within_atomic_spheres_μB": {"Mn": 4.21, "Re": 0.4}}, "ground_state": {"method": "r²SCAN+U", "program": "dft", "energy_above_hull_meV_per_atom": 18, "band_gap_eV": 0.0, "band_gap_with_spin_orbit_eV": 0.0, "magnetic_order": "ferrimagnetic"}, "notes_on_the_results": {"notes": ["Those differ slightly, which adds to the error of any difference between the runs, and can by itself fail a check.", "HSE06 can hold up moments and open a false gap in a compound of a 4d or 5d metal that is really a metal, as many ruthenates and molybdates are.", "The remaining notes are on the crystal's structure and ground state.", "The crystal comes out as a metal with its U, which suits insulators: a U favours moments, and an order of charges or orbitals that would open a gap can be missed."]}, "run_times": {"this_property": ["HSE06 single point with band energies, 3 runs (30 atoms, 48 k-points, spin-polarised): from 2.6 min (bands at 5 k-points) to 3.2 min (bands at 14 k-points) on 32 vCPUs (AMD EPYC), summing to 8.8 min.", "PBEsol+U single point, 4 runs (30 atoms, 9 k-points, spin-polarised): 14 to 55 s each on 4 vCPUs (AMD EPYC), summing to 1.9 min.", "PBEsol+U search for the lowest filling of the orbitals (30 atoms, 9 k-points, spin-polarised, light settings): 3.3 min on 4 vCPUs (AMD EPYC).", "PBEsol+U single point (30 atoms, 9 k-points, spin-polarised): 30 s on 4 vCPUs (AMD EPYC).", "Together these used 5.0 vCPU-hours."]}}